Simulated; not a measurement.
{"subject": "Segregation of W to the coincidence interface of Ru(0001) with N-terminated TiN(111)", "series": ["Guests at the coincidence interface of Ru(0001) with N-terminated TiN(111), in which the guest changes", "W at the interfaces of Ru (hcp), in which the other material or the faces that meet changes"], "method": "Plane-wave PAW r²SCAN, at a cutoff of 510 eV, with no spin–orbit coupling, zero-point energy or entropy. The periodic cell has 187 sites and one guest for every 1.01 nm² of the interface, 10.8 Å from its images. Its size is fixed, and its second interface, whose atoms are held, is 12.3 Å away across the Ru. The learned potential PET-MAD proposed forms at the interface from 27 starts. r²SCAN relaxed 7 of those forms, mostly the likeliest to be lowest. The perfect crystal, in a cell of 96 sites, was searched likewise. The starts had the guest both on sites and in holes, and an atom that it replaces goes to the perfect crystal. A guest beside a vacancy wasn't tried, and a large one may lie lower there. Nor was it tried on the sites of the TiN or inside that, where it may lie lower. Relaxations ran to 0.015 eV/Å, looser than the program's default, on 4 k-points with a Gaussian smearing of 0.25 eV. Each energy is a single point on 27 k-points, at a smearing of 0.15 eV, with a search for lower electronic states, extrapolated to no smearing. In those the program solves a few k-points and interpolates to the rest, which isn't its default, and the search's trials take a coarser mesh. The other cells' meshes are about as dense. The other methods are such single points on r²SCAN's lowest structures, scaled to their own volume of Ru: PBEsol (480 eV, lengths × 0.9954) and RPBE (480 eV, lengths × 1.0116). Neighbours are an element's atoms up to 1.25 times as far as its nearest. A segregation energy is a form's energy less that of the guest's lowest form in the perfect crystal, so a negative one means that the interface binds it. Whether the guest would dissolve or precipitate isn't tested.", "known_errors": "In our tests on 6 cases at interfaces, twice the area moved the lowest segregation energy by 0.04 eV on average (8% of the mean size, and at most 0.11 eV), and the change in the work of separation by 0.07 eV on average (8% of the mean size, and at most 0.18 eV). Harder searches on other potentials found a form over 0.05 eV lower, in the bulk or at the interface, in none of 20 random cases, and on the faces in 4 of 20. None of those tests had a compound wire or SiO2. ", "lab_check": "Too few measurements could be compared to pass or fail our segregation energies at interfaces. Against the only one, a loosely measured enthalpy at Al's interface with Al₂O₃, r²SCAN bound the guest too weakly, by 57% of the measured size.", "clean_interface": {"method": "r²SCAN", "surface_cells_of_wire_and_partner": [16, 13], "angle_between_their_shortest_lattice_vectors_deg": 13.9, "wire_strain_percent": 0, "partner_principal_strains_percent": [0.3, 0.3], "wire_thickness_A": 12.3, "partner_thickness_A": 8.9, "wire_atoms_in_a_full_layer": 16, "wire_atoms_added_at_the_interface": 0, "wires_outer_layers": [{"atoms": 16, "spacing_from_the_partners_first_layer_A": 1.81}], "pairs_across_the_interface": {"Ru-N": {"shortest_A": 2.0, "within_2.6_A": {"pairs_per_nm2": 23.7, "mean_A": 2.21}}, "Ru-Ti": {"shortest_A": 2.84, "within_3.67_A": {"pairs_per_nm2": 36.5, "mean_A": 3.27}}}, "work_of_separation_J_m2": 2.63, "work_of_parting_one_layer_within_the_wire_J_m2": 5.77, "found_by": "learned potentials' searches over translations and the number of the wire's atoms, with the lowest forms relaxed in r²SCAN. The orientation and termination were chosen, and the interface was kept sharp."}, "in_the_perfect_crystal": [{"form": "in place of Ru", "r²SCAN": {"site_without_the_guest": {"neighbours": "12 Ru at a mean 2.67 Å", "Voronoi_volume_A3": 13.5}, "guest_to_neighbours_A": {"Ru": [2.65, 2.65, 2.65, 2.65, 2.65, 2.65, 2.72, 2.72, 2.72, 2.72, 2.72, 2.72]}, "guest_Voronoi_volume_A3": 13.7, "largest_move_of_the_host_A": 0.02, "guest_Bader_charge_e": 0.91, "guest_Hirshfeld_moment_muB": 0.0}, "PBEsol": {"guest_Hirshfeld_moment_muB": 0.0}, "RPBE": {"guest_Hirshfeld_moment_muB": 0.0}}], "at_the_interface": [{"form": "in place of Ru, 0.9 Å from the plane (the tightest site)", "such_places_per_nm2": 0.99, "r²SCAN": {"site_without_the_guest": {"neighbours": "3 N at a mean 2.43 Å, 9 Ru at a mean 2.67 Å and 1 Ti at a mean 2.84 Å", "Voronoi_volume_A3": 12.4}, "guest_to_neighbours_A": {"N": [2.18, 2.19, 2.19], "Ru": [2.67, 2.67, 2.67, 2.75, 2.75, 2.75, 2.82, 2.82, 2.83], "Ti": [2.72]}, "guest_Voronoi_volume_A3": 12.0, "largest_move_of_the_host_A": 0.14, "guest_Bader_charge_e": 1.38, "guest_Hirshfeld_moment_muB": 0.0, "segregation_energy_eV": -0.87}, "PBEsol": {"guest_Hirshfeld_moment_muB": 0.0}, "RPBE": {"guest_Hirshfeld_moment_muB": 0.0}}, {"form": "in place of Ru, 0.8 Å from the plane", "such_places_per_nm2": 2.96, "r²SCAN": {"site_without_the_guest": {"neighbours": "2 N at a mean 2.23 Å, 9 Ru at a mean 2.70 Å and 3 Ti at a mean 3.26 Å", "Voronoi_volume_A3": 12.6}, "guest_to_neighbours_A": {"N": [2.1, 2.11, 2.39], "Ru": [2.67, 2.68, 2.69, 2.8, 2.8, 2.81, 2.83, 2.86, 2.88]}, "guest_Voronoi_volume_A3": 12.3, "largest_move_of_the_host_A": 0.19, "guest_Bader_charge_e": 1.35, "guest_Hirshfeld_moment_muB": 0.0, "segregation_energy_eV": -0.85}}, {"form": "in place of Ru, 0.9 Å from the plane", "such_places_per_nm2": 2.96, "r²SCAN": {"site_without_the_guest": {"neighbours": "2 N at a mean 2.34 Å and 9 Ru at a mean 2.66 Å", "Voronoi_volume_A3": 12.6}, "guest_to_neighbours_A": {"N": [2.05, 2.19], "Ru": [2.63, 2.65, 2.68, 2.68, 2.68, 2.72, 2.72, 2.77, 2.93]}, "guest_Voronoi_volume_A3": 12.4, "largest_move_of_the_host_A": 0.18, "guest_Bader_charge_e": 1.3, "guest_Hirshfeld_moment_muB": 0.0, "segregation_energy_eV": -0.49}}, {"form": "in place of Ru, 3.0 Å from the plane", "such_places_per_nm2": 2.96, "r²SCAN": {"site_without_the_guest": {"neighbours": "12 Ru at a mean 2.66 Å", "Voronoi_volume_A3": 13.3}, "guest_to_neighbours_A": {"Ru": [2.56, 2.59, 2.6, 2.66, 2.67, 2.68, 2.71, 2.71, 2.72, 2.72, 2.72, 2.73]}, "guest_Voronoi_volume_A3": 13.5, "largest_move_of_the_host_A": 0.05, "guest_Bader_charge_e": 0.99, "guest_Hirshfeld_moment_muB": 0.0, "segregation_energy_eV": -0.37}}, {"form": "in place of Ru, 0.9 Å from the plane", "such_places_per_nm2": 2.96, "r²SCAN": {"site_without_the_guest": {"neighbours": "1 N at a mean 2.10 Å and 9 Ru at a mean 2.66 Å", "Voronoi_volume_A3": 12.7}, "guest_to_neighbours_A": {"N": [2.04, 2.29], "Ru": [2.61, 2.69, 2.71, 2.71, 2.72, 2.73, 2.75, 2.75, 2.76]}, "guest_Voronoi_volume_A3": 12.5, "largest_move_of_the_host_A": 0.21, "guest_Bader_charge_e": 1.26, "guest_Hirshfeld_moment_muB": 0.0, "segregation_energy_eV": -0.34}}, {"form": "in place of Ru, 0.9 Å from the plane", "such_places_per_nm2": 2.96, "r²SCAN": {"site_without_the_guest": {"neighbours": "1 N at a mean 2.03 Å and 9 Ru at a mean 2.67 Å", "Voronoi_volume_A3": 12.9}, "guest_off_that_site_A": 0.46, "guest_to_neighbours_A": {"N": [1.99, 2.32, 2.49], "Ru": [2.59, 2.71, 2.73, 2.75, 2.77, 2.78, 2.78, 2.82, 2.92]}, "guest_Voronoi_volume_A3": 12.5, "largest_move_of_the_host_A": 0.34, "guest_Bader_charge_e": 1.3, "guest_Hirshfeld_moment_muB": 0.0, "segregation_energy_eV": -0.19}}, {"form": "in place of Ru, 2.9 Å from the plane (the roomiest site)", "such_places_per_nm2": 0.99, "r²SCAN": {"site_without_the_guest": {"neighbours": "12 Ru at a mean 2.68 Å and 1 N at a mean 3.62 Å", "Voronoi_volume_A3": 13.6}, "guest_to_neighbours_A": {"Ru": [2.61, 2.62, 2.63, 2.68, 2.68, 2.68, 2.7, 2.71, 2.71, 2.71, 2.72, 2.72]}, "guest_Voronoi_volume_A3": 13.6, "largest_move_of_the_host_A": 0.06, "guest_Bader_charge_e": 0.95, "guest_Hirshfeld_moment_muB": 0.0, "segregation_energy_eV": -0.14}}], "lowest_form": {"segregation_energy_eV": {"r²SCAN": -0.87, "PBEsol": -1.06, "RPBE": -0.85}, "agreement": "The methods agree on the sign. In r²SCAN, PBEsol and RPBE the interface binds the guest. They span 0.21 eV, or 20% of the largest."}, "cohesion": {"method": "The cell is parted between its two materials by 13 Å of vacuum, with a dipole correction, and relaxed. The change in the work of separation is the guest's energy on the faces less that in its lowest form at the interface (Rice and Wang's measure), so a positive one strengthens it and a negative one embrittles it. This is ideal brittle parting, with no plasticity, and it matters only as far as the guest gathers there. r²SCAN relaxed 3 of the potential's forms on the faces. The two materials stay joined at the cell's second interface.", "lab_check": "This sort missed its lab check, of the sign of a guest's effect on adhesion. With the guest in the lowest form that counted on either face, r²SCAN (in some cases r²SCAN+rVV10) had the right sign in 12 of 13 cases where it lowers a measured adhesion, and in 6 of 11 where it raises one (3 of 11 before we found values on oxides' faces unsound, and stopped counting them). With the guest kept on the wire's face those were 9 of 13 and 9 of 11. Most of the measurements are loose, and a bare face can be far more reactive than a real one.", "with_the_guest_on_the_face_of_the_wire": {"form": "in place of Ru, 2.0 Å beneath the outermost plane of the face of Ru", "r²SCAN": {"site_without_the_guest": {"neighbours": "12 Ru at a mean 2.66 Å", "Voronoi_volume_A3": 13.2}, "guest_to_neighbours_A": {"Ru": [2.57, 2.57, 2.57, 2.67, 2.68, 2.68, 2.72, 2.72, 2.72, 2.72, 2.72, 2.72]}, "guest_Voronoi_volume_A3": 13.4, "largest_move_of_the_host_A": 0.02, "guest_Bader_charge_e": 1.0, "guest_Hirshfeld_moment_muB": 0.0, "change_in_work_function_eV": -0.05, "segregation_energy_eV": -0.43}, "PBEsol": {"guest_Hirshfeld_moment_muB": 0.0}, "RPBE": {"guest_Hirshfeld_moment_muB": 0.0}, "change_in_work_of_separation_eV_per_guest": {"r²SCAN": 0.44, "PBEsol": 0.68, "RPBE": 0.47}, "at_this_coverage": {"r²SCAN": {"J_m2": 0.07, "percent_of_the_clean_work": 2.6}}, "agreement": "The methods agree on the sign. In r²SCAN, PBEsol and RPBE it raises the work of separation of the interface. They span 0.24 eV, or 35% of the largest."}, "with_the_guest_on_the_face_of_the_other_material": {"form": "added, 1.0 Å beyond the outermost plane of the face of TiN", "r²SCAN": {"guest_to_neighbours_A": {"N": [1.84, 1.84, 1.84]}, "largest_move_of_the_host_A": 0.33, "guest_Bader_charge_e": 1.9, "guest_Hirshfeld_moment_muB": 0.82, "change_in_work_function_eV": -1.36, "segregation_energy_eV": -0.22}, "PBEsol": {"guest_Hirshfeld_moment_muB": 0.72}, "RPBE": {"guest_Hirshfeld_moment_muB": 0.78}, "change_in_work_of_separation_eV_per_guest": {"r²SCAN": 0.65, "PBEsol": 0.25, "RPBE": 0.63}, "at_this_coverage": {"r²SCAN": {"J_m2": 0.1, "percent_of_the_clean_work": 3.9}}, "agreement": "The methods agree on the sign. In r²SCAN, PBEsol and RPBE it raises the work of this parting, which isn't the easiest. They span 0.40 eV, or 62% of the largest."}}, "structure": {"about": "The lowest form at the interface, relaxed in r²SCAN, in Å, from the guest outwards. The interface is normal to z.", "cell": [[10.817, 0.0, 0.0], [-5.409, 9.368, 0.0], [0.0, 0.0, 21.232]], "atoms": "W 0.00 0.00 0.00; N -1.57 0.47 1.44; N 1.19 1.13 1.44; N 0.38 -1.59 1.45; Ru 1.33 2.29 -0.33; Ru 1.32 -2.30 -0.33; Ru -2.65 0.01 -0.33; Ti 0.00 0.00 2.72; Ru 2.73 0.00 -0.29; Ru -1.37 -2.36 -0.29; Ru -1.36 2.37 -0.29; Ru -0.02 1.54 -2.36; Ru -1.33 -0.79 -2.36; Ru 1.35 -0.76 -2.37; N -2.48 -2.36 1.48; N -0.80 3.33 1.48; N 3.29 -0.97 1.48; Ru -2.71 1.55 -2.38; Ru 2.70 1.57 -2.38; Ru 0.01 -3.12 -2.38; Ti -0.83 -2.86 2.56; Ti -2.06 2.15 2.56; Ti -2.92 -0.68 2.54; Ti 2.90 0.71 2.56; Ti 0.88 2.87 2.54; Ti 2.06 -2.19 2.54; N -1.26 -1.20 3.85; N -0.41 1.69 3.85; N 1.67 -0.49 3.85; Ru 0.00 0.00 -4.47; Ru 4.05 -2.25 -0.21; Ru -0.07 4.64 -0.21; Ru -3.98 -2.38 -0.21; Ru -0.05 -4.68 -0.34; Ru 4.08 2.29 -0.34; Ru -4.02 2.39 -0.34; Ru -1.35 3.91 -2.35; Ru 4.06 -0.79 -2.35; Ru -2.71 -3.13 -2.35; Ru 1.33 3.92 -2.36; Ru -4.06 -0.81 -2.36; Ru 2.73 -3.11 -2.36; N -3.73 2.60 1.63; N -0.39 -4.54 1.63; N 4.12 1.93 1.63; N -4.59 -0.21 1.58; N 2.12 4.08 1.58; N 2.48 -3.87 1.58; N -3.31 0.96 3.85; N 2.50 2.39 3.85; N 0.83 -3.35 3.85; Ru -1.35 -2.35 -4.49; Ru 2.71 0.01 -4.49; Ru -1.36 2.35 -4.49; Ru 1.35 2.34 -4.49; Ru -2.70 0.00 -4.49; Ru 1.35 -2.34 -4.50; Ru 2.66 4.58 -0.30; Ru -5.30 0.02 -0.30; Ru 2.64 -4.60 -0.30; Ti -1.65 0.47 5.06; Ti 0.43 -1.67 5.06; Ti 1.23 1.20 5.06; Ti 4.95 -1.43 2.49; Ti -5.02 1.45 2.51; N -4.16 -1.93 3.80; N 0.41 4.57 3.80; N 3.76 -2.64 3.80; N -2.48 3.85 3.84; N -2.09 -4.08 3.84; N 4.58 0.23 3.84; Ti -0.83 3.34 5.04; Ti -2.47 -2.39 5.04; Ti 3.31 -0.95 5.04; Ru -5.40 1.56 -2.39; Ru -4.06 3.91 -2.39; N 0.00 0.00 6.28; N 5.41 -3.12 1.30; Ti -4.14 4.29 2.51; Ru 4.06 -2.34 -4.49; Ru 0.00 -4.68 -4.50; Ru 4.06 2.34 -4.50; Ru -4.05 2.35 -4.50; Ti 4.18 -4.37 2.49; Ru 5.41 -3.12 -2.31; Ti -4.57 -0.25 5.03; Ti 2.08 4.08 5.03; Ti 2.50 -3.84 5.03; Ti -3.73 2.64 5.07; Ti -0.42 -4.56 5.07; Ti 4.16 1.91 5.07; Ru -1.35 -0.78 -6.65; Ru 0.00 1.56 -6.65; Ru 1.35 -0.79 -6.65; N -2.91 -0.71 6.25; N 0.84 2.88 6.24; N 2.08 -2.17 6.24; N -2.08 2.16 6.26; N -0.83 -2.89 6.26; N 2.92 0.72 6.26; Ru 2.70 4.68 -4.50; Ru 2.70 -4.68 -4.50; Ru -5.40 0.00 -4.50; Ru -2.70 1.55 -6.65; Ru 2.70 1.57 -6.65; Ru 0.01 -3.12 -6.65; N -5.41 3.12 3.90; Ti -0.40 1.68 7.53; Ti -1.25 -1.19 7.53; Ti 1.66 -0.50 7.53; Ru -1.34 3.90 -6.64; Ru -2.70 -3.11 -6.64; Ru 4.05 -0.79 -6.64; Ru -4.06 -0.78 -6.64; Ru 1.36 3.91 -6.64; Ru 2.71 -3.13 -6.64; Ti 5.41 -3.12 5.00; N 5.00 -1.44 6.21; N -5.00 1.45 6.29; Ru -6.76 3.90 -2.39; Ti -3.29 0.97 7.54; Ti 2.49 2.36 7.54; Ti 0.81 -3.34 7.54; Ti -7.05 3.63 2.51; Ti 7.11 -3.57 2.49; Ru 5.40 -4.68 -4.49; Ru 6.76 -2.35 -4.49; N 4.16 -4.32 6.21; N -4.16 4.31 6.29; Ru -4.05 3.90 -6.64; Ru -5.41 1.56 -6.64; Ru 0.00 0.00 -8.78; N -1.65 0.49 8.65; N 1.25 1.18 8.65; N 0.41 -1.67 8.65; Ti 0.39 4.55 7.57; Ti -4.13 -1.94 7.57; Ti 3.75 -2.62 7.57; Ti -2.51 3.89 7.62; Ti -2.11 -4.12 7.62; Ti 4.63 0.23 7.62; Ru 5.41 -3.12 -6.63; N -0.84 3.35 8.50; N -2.48 -2.41 8.50; N 3.33 -0.95 8.50; Ru -1.36 2.33 -8.78; Ru -1.33 -2.35 -8.78; Ru 2.70 0.02 -8.78; Ru -2.71 0.00 -8.79; Ru 1.36 2.34 -8.79; Ru 1.35 -2.35 -8.79; N -4.52 -0.27 8.50; N 2.03 4.04 8.50; N 2.49 -3.78 8.50; N -3.69 2.61 8.65; N 4.11 1.89 8.65; N -0.41 -4.51 8.65; Ti -5.41 3.12 7.66; Ru 4.06 -2.35 -8.75; Ru -4.06 2.33 -8.79; N 7.08 -3.61 6.21; N -7.06 3.60 6.29; Ru -6.76 3.91 -6.64; Ru -2.71 4.67 -8.76; Ru -2.69 -4.68 -8.76; Ru 5.40 0.01 -8.76; N 5.41 -3.12 8.44; Ru 0.04 1.55 10.40; Ru -1.36 -0.74 10.40; Ru 1.32 -0.81 10.40; Ru -2.70 1.52 10.31; Ru 2.67 1.58 10.31; Ru 0.04 -3.11 10.31; Ru -1.27 3.85 10.41; Ru -2.69 -3.03 10.41; Ru 3.97 -0.82 10.41; Ru -4.14 -0.75 10.43; Ru 1.43 3.96 10.43; Ru 2.72 -3.22 10.43; Ru 6.76 -2.34 -8.75; Ru 5.42 -4.68 -8.75; Ru -5.40 4.68 -8.79; Ru -6.76 2.35 -8.79; Ru -3.99 3.83 10.37; Ru -5.50 1.54 10.37; Ru 5.41 -3.12 10.43; Ru -6.73 3.99 10.37"}, "run_times": ["relaxations with the learned potential PET-MAD, which propose the guest's sites, 3 runs (96 to 187 atoms): 101 to 369 s each on 16 vCPUs (AMD EPYC, Intel Xeon).", "r²SCAN relaxation, 4 runs (96 to 97 atoms): 80 to 1,221 s each on 8 vCPUs (AMD EPYC).", "r²SCAN single point, with a search for lower electronic states, in the DFT code, 2 runs (96 atoms): 664 to 970 s each on 8 vCPUs (AMD EPYC).", "PBEsol stresses of the perfect crystal, for its lattice, in the DFT code (2 atoms): 13 s on 16 vCPUs (AMD EPYC).", "PBEsol single point, with a search for lower electronic states, in the DFT code, 2 runs (96 atoms): 578 to 595 s each on 8 vCPUs (AMD EPYC).", "RPBE stresses of the perfect crystal, for its lattice, in the DFT code (2 atoms): 13 s on 16 vCPUs (AMD EPYC).", "RPBE single point, with a search for lower electronic states, in the DFT code, 2 runs (96 atoms): 588 to 610 s each on 8 vCPUs (AMD EPYC).", "r²SCAN relaxation, 12 runs (187 to 188 atoms): 207 to 669 s each on 16 vCPUs (AMD EPYC, Intel Xeon).", "r²SCAN single point, with a search for lower electronic states, in the DFT code, 8 runs (187 atoms): 1,141 to 1,974 s each on 16 vCPUs (AMD EPYC, Intel Xeon).", "PBEsol single point, with a search for lower electronic states, in the DFT code (187 atoms): 1,077 s on 16 vCPUs (AMD EPYC).", "PBEsol single point, with a search for lower electronic states, in the DFT code, 5 runs (187 to 188 atoms): 38 to 48 s each on one H200.", "RPBE single point, with a search for lower electronic states, in the DFT code (187 atoms): 1,157 s on 16 vCPUs (AMD EPYC).", "RPBE single point, with a search for lower electronic states, in the DFT code, 5 runs (187 to 188 atoms): 40 to 54 s each on one H200.", "r²SCAN relaxation, 3 runs (187 to 188 atoms): 17 to 39 s each on one H200.", "r²SCAN single point, with a search for lower electronic states, in the DFT code, 5 runs (187 to 188 atoms): 77 to 139 s each on one H200."]}